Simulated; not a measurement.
{"formula": "IrGeP", "space_group": "Pmn2_1", "property": "piezoelectric response", "method": {"name": "r²SCAN, from the Berry phases and stresses of strained cells, the Born charges and the vibrations at Γ, at 0 K", "program": "dft", "known_error": "In our tests of r²SCAN on three crystals like wurtzite, d₃₃ was 2 to 20% from the measured one, and a soft crystal's coefficients, or those whose electrons' and atoms' parts largely cancel, can be much further off."}, "notes": ["The values leave out spin–orbit coupling."], "caution": "Some of these results are doubtful; see the notes after them.", "structure": {"cell": {"a": 2.904, "b": 5.388, "c": 6.101}, "sites": [["Ir", "2a", 0, 0.2265, 0], ["Ge", "2a", 0, 0.4099, 0.3724], ["P", "2a", 0, 0.0816, 0.6323]], "relaxed_in": "r²SCAN", "starting_structure": "a calculated one from the Alexandria database"}, "values": {"largest_longitudinal_e_C_per_m2": null, "largest_longitudinal_d_pC_per_N": null, "largest_shear_d_pC_per_N": null, "size_of_hydrostatic_d_pC_per_N": null, "largest_longitudinal_g_mV_m_per_N": null, "largest_thickness_coupling_k2_percent": null, "largest_shear_thickness_coupling_k2_percent": null, "largest_clamped_film_e31f_C_per_m2": null, "largest_harvesting_figure_GPa": null, "e_C_per_m2": null, "d_pC_per_N": null}, "ground_state": {"method": "r²SCAN", "program": "dft", "energy_above_hull_meV_per_atom": 10, "magnetic_order": "none"}, "notes_on_the_results": {"notes": ["No reliable coefficients were found. A strained cell's Berry phase couldn't be found, as happens where a gap nearly closes.", "The remaining notes are on the crystal's structure and ground state.", "In r²SCAN, a gap as narrow as this crystal's is often half the real one, or less."]}, "run_times": {"this_property": ["r²SCAN DFPT Γ-point phonons, permittivity and Born charges with their ground state (6 atoms, 396 k-points, 1,620-point k-mesh for the density and further k-points of its own for the field's response): 89 s on 16 vCPUs (AMD EPYC).", "r²SCAN single point with Berry-phase polarisation (6 atoms, 1,152 k-points): 18 s on 4 vCPUs (AMD EPYC).", "r²SCAN single point with Berry-phase polarisation, stopped by an error, 2 runs (6 atoms, 1,152 k-points): 19 to 31 s each on 16 vCPUs (AMD EPYC).", "Together these used 38 vCPU-minutes."]}}